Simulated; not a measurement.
{"series": "Ta on B's site in different crystals", "what_changes": "the host, in order of its band gap", "about": "These values are gathered from the members' own records, and the series may have further members that aren't given here. A pair of members is compared in the methods that have both. The methods disagree on it if two put it in opposite orders, each by more than any stated margin, and it's otherwise too close to tell if one is within that margin. Signs are counted likewise. A percentage is null where the mean size is within the margin. Agreement between methods doesn't show that they're right.", "quantities": [{"quantity": "the donor level, at which it stops being positive, in eV below the conduction-band bottom", "methods_and_checks": ["Each member is one guest atom in a supercell at one k-point, corrected for the cell's size, and usually by a larger cell in r²SCAN, which in narrow gaps has four. With VASP its structures were searched for in PBEsol and relaxed in r²SCAN, with rVV10 where that is named. The hybrids HSE06 and DD-RSH-CAM, in our DFT code, start mainly from those and from each other's, and r²SCAN's levels are set against HSE06's band edges, so the three aren't independent. Spin–orbit coupling is left out. Where an element has several sites, members may be on different ones. A value that isn't settled is left out, and the members' own records have further doubts. On 104 measured levels r²SCAN was 14% of the gap off on average, which passed our mark. It missed on 3d metals on a site and in Ge. On 105 measured levels HSE06 was 13% of the gap off on average, which passed our mark. It missed on 3d metals on a site, on interstitials and in Ge. On 98 measured levels DD-RSH-CAM was 16% of the gap off on average, which passed our mark. It missed on 3d metals on a site, on interstitials, in Ge, on single acceptors, on interstitial hydrogen and on 3d metals. The tests of the method as it's run here weren't blind: the calculation, and our rules for which values count, were refined after results on those cases had been seen, though nothing was fitted to them. In earlier blind tests against measurement, all three passed our mark on hydrogen and missed it on single donors, and r²SCAN passed it on 3d metals and missed it on single acceptors. A level in the gap is never negative, so the tally of signs says nothing here."], "members": [{"member": "BAs (F-43m)", "r²SCAN": 1.06, "HSE06": 1.08, "DD-RSH-CAM": 1.06}, {"member": "BP (F-43m)", "r²SCAN": 1.26, "HSE06": 1.27, "DD-RSH-CAM": 1.23}, {"member": "Al7BN8 (Cm)", "r²SCAN": 1.35, "HSE06": 1.43, "DD-RSH-CAM": 1.77}, {"member": "BN (P6_3/mmc)", "r²SCAN+rVV10": 2.44, "HSE06": 2.41, "DD-RSH-CAM": 2.93}, {"member": "BN (F-43m)", "r²SCAN": 1.73, "HSE06": 1.86, "DD-RSH-CAM": 2.2}], "agreement": {"margin": 0.05, "all methods": {"on_each_member's_sign": {"agree": 5, "disagree": 0}, "on_each_pair's_order": {"agree": 10, "disagree": 0}}, "DD-RSH-CAM against HSE06": {"on_each_member's_sign": {"agree": 5, "disagree": 0}, "on_each_pair's_order": {"agree": 10, "disagree": 0}, "mean_difference": 0.228, "mean_absolute_difference_as_percent_of_the_mean_size": 15.7, "mean_absolute_difference_in_changes_between_members_as_percent_of_their_mean_size": 45.5}, "r²SCAN against HSE06": {"on_each_member's_sign": {"agree": 4, "disagree": 0}, "on_each_pair's_order": {"agree": 6, "disagree": 0}, "mean_difference": -0.06, "mean_absolute_difference_as_percent_of_the_mean_size": 4.3, "mean_absolute_difference_in_changes_between_members_as_percent_of_their_mean_size": 16.8}}}, {"quantity": "the acceptor level, at which it turns negative, in eV above the valence-band top", "methods_and_checks": ["Each member is one guest atom in a supercell at one k-point, corrected for the cell's size, and usually by a larger cell in r²SCAN, which in narrow gaps has four. With VASP its structures were searched for in PBEsol and relaxed in r²SCAN, with rVV10 where that is named. The hybrids HSE06 and DD-RSH-CAM, in our DFT code, start mainly from those and from each other's, and r²SCAN's levels are set against HSE06's band edges, so the three aren't independent. Spin–orbit coupling is left out. Where an element has several sites, members may be on different ones. A value that isn't settled is left out, and the members' own records have further doubts. On 104 measured levels r²SCAN was 14% of the gap off on average, which passed our mark. It missed on 3d metals on a site and in Ge. On 105 measured levels HSE06 was 13% of the gap off on average, which passed our mark. It missed on 3d metals on a site, on interstitials and in Ge. On 98 measured levels DD-RSH-CAM was 16% of the gap off on average, which passed our mark. It missed on 3d metals on a site, on interstitials, in Ge, on single acceptors, on interstitial hydrogen and on 3d metals. The tests of the method as it's run here weren't blind: the calculation, and our rules for which values count, were refined after results on those cases had been seen, though nothing was fitted to them. In earlier blind tests against measurement, all three passed our mark on hydrogen and missed it on single donors, and r²SCAN passed it on 3d metals and missed it on single acceptors. A level in the gap is never negative, so the tally of signs says nothing here."], "members": [{"member": "BAs (F-43m)", "r²SCAN": 1.27, "HSE06": 1.26, "DD-RSH-CAM": 1.24}, {"member": "BP (F-43m)", "note": "None was found in each method."}, {"member": "Al7BN8 (Cm)", "r²SCAN": 4.82, "HSE06": 4.75, "DD-RSH-CAM": 5.33}, {"member": "BN (P6_3/mmc)", "r²SCAN+rVV10": 4.45, "HSE06": 4.41, "DD-RSH-CAM": 5.22}, {"member": "BN (F-43m)", "note": "None was found in each method."}], "agreement": {"margin": 0.05, "all methods": {"on_each_member's_sign": {"agree": 3, "disagree": 0}, "on_each_pair's_order": {"agree": 3, "disagree": 0}}, "DD-RSH-CAM against HSE06": {"on_each_member's_sign": {"agree": 3, "disagree": 0}, "on_each_pair's_order": {"agree": 3, "disagree": 0}, "mean_difference": 0.457, "mean_absolute_difference_as_percent_of_the_mean_size": 13.5, "mean_absolute_difference_in_changes_between_members_as_percent_of_their_mean_size": 23.8}, "r²SCAN against HSE06": {"on_each_member's_sign": {"agree": 2, "disagree": 0}, "on_each_pair's_order": {"agree": 1, "disagree": 0}, "mean_difference": 0.04, "mean_absolute_difference_as_percent_of_the_mean_size": 1.3, "mean_absolute_difference_in_changes_between_members_as_percent_of_their_mean_size": 1.7}}}, {"quantity": "formation energy from the elements at 0 K, with the Fermi level in mid-gap, in eV", "methods_and_checks": ["The guest comes from its element at 0 K, and any atom that it replaces returns to its own, so no compound limits their chemical potentials. The Fermi level is in the middle of HSE06's gap, and each method has its own lowest charge there. The elements have r²SCAN's structures and magnetic orders in each method, but for weak moments and moves worth under 0.05 eV, and any change that r²SCAN found in a larger supercell is added in each. Unless it's noted otherwise, the r²SCAN and rev-vdW-DF2 values are VASP's, shifted by our DFT code's difference from it on single points in r²SCAN. The HSE06 value comes from the same code and supercells as its levels, with no dispersion forces. The rev-vdW-DF2 value comes from single points in VASP on r²SCAN's structures and spins, at each charge within 0.5 eV of the lowest in r²SCAN. HSE06's and rev-vdW-DF2's formation energies haven't been checked against measurements."], "members": [{"member": "BAs (F-43m)", "note": "HSE06's value rests on elemental Ta, and a hybrid is poorly suited to a metal with partly filled d bands.", "r²SCAN": 5.03, "HSE06": 5.12, "rev-vdW-DF2": 4.73}, {"member": "BP (F-43m)", "note": "HSE06's value rests on elemental Ta, and a hybrid is poorly suited to a metal with partly filled d bands.", "r²SCAN": 5.79, "HSE06": 5.82, "rev-vdW-DF2": 5.97}, {"member": "Al7BN8 (Cm)", "note": "HSE06's value rests on elemental Ta, and a hybrid is poorly suited to a metal with partly filled d bands.", "r²SCAN": -0.54, "HSE06": -0.41, "rev-vdW-DF2": 0.08}, {"member": "BN (P6_3/mmc)", "note": "HSE06's value rests on elemental Ta, and a hybrid is poorly suited to a metal with partly filled d bands.", "r²SCAN+rVV10": 5.84, "HSE06": 6.02, "rev-vdW-DF2": 6.04}, {"member": "BN (F-43m)", "note": "HSE06's value rests on elemental Ta, and a hybrid is poorly suited to a metal with partly filled d bands. The shift of VASP's values is 0.28 eV downwards.", "r²SCAN": 10.43, "HSE06": 10.45, "rev-vdW-DF2": 10.73}], "agreement": {"margin": 0.1, "all methods": {"on_each_member's_sign": {"agree": 4, "disagree": 0, "too_close_to_tell": 1}, "on_each_pair's_order": {"agree": 9, "disagree": 0, "too_close_to_tell": 1}}, "rev-vdW-DF2 against HSE06": {"on_each_member's_sign": {"agree": 4, "disagree": 0, "too_close_to_tell": 1}, "on_each_pair's_order": {"agree": 9, "disagree": 0, "too_close_to_tell": 1}, "mean_difference": 0.11, "mean_absolute_difference_as_percent_of_the_mean_size": 4.8, "mean_absolute_difference_in_changes_between_members_as_percent_of_their_mean_size": 8.9}, "r²SCAN against HSE06": {"on_each_member's_sign": {"agree": 4, "disagree": 0}, "on_each_pair's_order": {"agree": 6, "disagree": 0}, "mean_difference": -0.0675, "mean_absolute_difference_as_percent_of_the_mean_size": 1.2, "mean_absolute_difference_in_changes_between_members_as_percent_of_their_mean_size": 1.2}}}]}